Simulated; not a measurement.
{"step": "Ni(CH2CHCH2)* → Ni* + CH2CHCH2*", "face": "δ-Ni₂Si(100)", "about": "Part of a network of reactions for the thermal atomic layer deposition of Ni2Si on itself. The slab was cut from the crystal at rev-vdW-DF2's lattice (a = 5.016, b = 3.715, c = 7.040 Å), and is 6.9 Å thick, with its lowest 44% of atoms held and Ni outermost. In rev-vdW-DF2 it had the lowest surface energy, by only 1 to 3%, of 57 endings of 9 low-index faces that aren't polar, each in its smallest cell, at chemical potentials midway between those of the film's equilibria with its two neighbouring solids. In rev-vdW-DF2's tests of this slab with Cl, CO and an adatom, a finer k-mesh than the energies' moved an energy of adsorption by up to 0.007 eV (0.5%), a wider cell (where the site was the same) by 0.009 eV (0.7%), and more held layers by 0.07 eV (5.0%), where the percentages are of those energies' mean size. The film is taken to be this form of the crystal, though it may grow in another, or be amorphous.", "method": "Plane-wave PAW DFT in our DFT code. rev-vdW-DF2 made the structures and vibrations, from starts that learned potentials proposed, and r²SCAN+rVV10, optB88-vdW and RPBE are single points on those structures. optB88-vdW is close kin to rev-vdW-DF2, so their agreement shows little, and RPBE has no dispersion, so it binds large fragments too weakly. A star marks what is adsorbed. Each fragment is alone in its cell on a clean face, where a film that grows is crowded and rough. Energies are electronic, with no zero-point energy unless they say so. The slab is Ni48Si24, with its lowest 32 atoms held, in a cell of 1.05 nm² by 22.5 Å, with a dipole correction. Its k-mesh is 2×2 shifted for structures and 3×3 for energies, which are extrapolated from a Gaussian smearing of 0.2 eV. Each energy had a search for lower electronic states. rev-vdW-DF2's also tested for a magnet, and the other methods have spin only where it found one. Wavenumbers are with the slab held still, so by the reduced mass the stretch of a bond to one of its atoms is too low, by up to about half where that atom is much the lighter. Reactants and products are each at their lowest found, and apart, from runs that aren't among those timed here. Atoms count as bonded within 1.22 times the sum of their covalent radii plus 0.1 Å, and hollows of different stacking aren't told apart.", "search": "The learned potential PET-MAD began 32 scans, and refined the lowest, which it also tried at 24 other places. Another learned potential climbed from 32 copies of the lowest tops. DFT tried 4 of the lowest paths, and a lower one may exist. Moves between sites and conformers are taken to be faster than the step. One calculator jumped between all these structures, which is the likely cause of any warning on its trajectory's energy.", "known_errors": ["Against 15 barriers of small molecules on Ru, Rh, Ir and NiAl, derived from measurements (three are those of functionals that match molecular beams, one of them RPBE), the mean absolute error was 0.41 eV (46% of the mean size) in rev-vdW-DF2, 0.50 (55%) in r²SCAN+rVV10, 0.35 (39%) in optB88-vdW and 0.16 (18%) in RPBE. On average rev-vdW-DF2 put the 7 from the gas 0.56 eV (77%) too low, the 5 splittings on the surface 0.29 eV (31%) too low and the 3 recombinations 0.28 eV (22%) too high. In rev-vdW-DF2, 29 differences between them of over 0.2 eV (0.87 on average) were 58% off, and 86% had the right sign. So rev-vdW-DF2 missed our pass mark (0.2 eV and 25%, with differences under 50% off and 85% right in sign). RPBE met it. Trends between faces are barely tested. No measured case had a halogen, a precursor or a large ligand, or was on Mo or a silicide.", "In all 26 whole reactions that were checked against tabulated enthalpies (of metal halides, carbonyls and RuO₄), all four methods put the way from the gaseous precursor to the film too far uphill, by a mean 1.6 to 1.9 eV a molecule (47% to 57% of the mean size). Their spread doesn't show this error, and how it's shared among the steps is unknown.", "A random 162 steps were searched again on PET-MAD alone, about three times as hard and from another seed. In rev-vdW-DF2 its top was over 0.1 eV lower (about 14% of a typical barrier) in 24, and that much higher in 11. Only 10 of the lower ones were converged saddles that lead to the products, and those were at most 0.5 eV lower.", "As a test of the program alone, VASP made r²SCAN+rVV10 single points on the same structures for 1099 steps of smaller fragments without spin. Its barriers differed from our DFT code's by a mean 0.004 eV (0.6% of their mean size), and by at most 0.03."], "outcome": "The top is a saddle that was converged on DFT's forces, with a negative curvature along its mode. DFT relaxations from its two sides gave the structures before and after it. Those could stop at 0.05 eV/Å, so either may be a shelf and no true minimum.", "top_above_the_reactants_eV": {"rev-vdW-DF2": 0.28, "r²SCAN+rVV10": 0.4, "optB88-vdW": 0.2, "RPBE": 0.23, "range": "0.20 eV, 72% of their mean size (0.20 eV without RPBE)"}, "reaction_energy_eV": {"rev-vdW-DF2": 0.02, "r²SCAN+rVV10": 0.21, "optB88-vdW": -0.09, "RPBE": -0.12, "range": "0.33 eV, 300% of their mean size (0.30 eV without RPBE)", "signs": "differ"}, "rates": {"about": "By transition-state theory, at kT/h over the highest in free energy of the top and the two sides, with no tunnelling, diffusion or count of equivalent paths. Where two fragments meet, a constant is per site, and is to be multiplied by both coverages. The adsorbate's atoms vibrate harmonically on a rigid slab, with imaginary modes and those under 50 cm⁻¹ raised to that, which understates the entropy of what is loosely bound.", "°C": [200, 300, 400], "forward": {"rev-vdW-DF2_zero_point_change_to_the_top_eV": -0.02, "rev-vdW-DF2_prefactor_over_the_top_at_300_°C_per_s": "7.0e+12", "log10_rate_constant_per_s": {"rev-vdW-DF2": [10.0, 10.5, 10.9], "r²SCAN+rVV10": [8.8, 9.5, 10.0], "optB88-vdW": [10.9, 11.3, 11.5], "RPBE": [10.6, 11.0, 11.3], "range": [2.1, 1.8, 1.5], "range_without_RPBE": [2.1, 1.8, 1.5]}}, "backward": {"rev-vdW-DF2_zero_point_change_to_the_top_eV": -0.04, "rev-vdW-DF2_prefactor_over_the_top_at_300_°C_per_s": "3.5e+12", "log10_rate_constant_per_s": {"rev-vdW-DF2": [10.2, 10.6, 10.9], "r²SCAN+rVV10": [10.9, 11.2, 11.4], "optB88-vdW": [9.9, 10.4, 10.7], "RPBE": [9.3, 9.9, 10.3], "range": [1.6, 1.3, 1.1], "range_without_RPBE": [1.0, 0.8, 0.7]}}}, "in_rev-vdW-DF2": {"apart": {"Ni(CH2CHCH2)*": "Ni to 3 Ni and 2 Si; C to 1 Ni (×3)", "Ni*": "Ni to 4 Ni and 3 Si", "CH2CHCH2*": "C to 1 Ni (×3)"}, "along_the_path": {"before": {"eV_against_the_top_on_the_structures_mesh": -0.11, "parting_Ni1–C5_Å": 2.07, "bonded": "Ni to 4 Ni and 2 Si; C to 1 Ni (×2)"}, "top": {"eV_against_the_top_on_the_structures_mesh": 0.0, "parting_Ni1–C5_Å": 2.62, "bonded": "Ni to 2 Ni and 2 Si; C to 1 Ni (×2)"}, "after": {"eV_against_the_top_on_the_structures_mesh": -0.1, "parting_Ni1–C5_Å": 3.54, "bonded": "Ni to 4 Ni and 3 Si; C to 1 Ni (×2)"}}, "at_the_top": {"bonds_to_the_slab_Å": {"Ni1–Si(s)": [2.24, 2.24], "Ni1–Ni(s)": [2.44, 2.52], "C2–Ni(s)": [2.03], "C7–Ni(s)": [2.03]}, "own_bonds_Å": {"C2–H3": 1.09, "C2–H4": 1.1, "C2–C5": 1.42, "C5–H6": 1.12, "C5–C7": 1.42, "C7–H8": 1.1, "C7–H9": 1.09}, "bader_charge_e": -0.33, "bader_charges_e": {"Ni1": -0.09, "C2": -0.15, "H3": 0.03, "H4": 0.04, "C5": -0.06, "H6": -0.03, "C7": -0.15, "H8": 0.04, "H9": 0.03}, "work_function_eV": {"clean": 4.95, "with_it": 4.55}, "d_band_centre_of_the_bonded_atoms_when_clean_eV": -1.56, "largest_move_of_a_slab_atom_Å": 0.26, "wavenumbers_cm-1": "26 64 75 133 190 208 285 362 398 494 643 672 795 893 945 948 951 1137 1194 1321 1424 1444 2697 2994 2996 3074 3077", "structure_Å": "Ni1 0.00 0.00 0.39; C2 2.78 1.05 2.07; H3 3.50 1.81 2.40; H4 2.97 0.04 2.45; C5 1.42 1.46 2.03; H6 0.65 0.65 2.12; C7 0.93 2.80 2.06; H8 -0.08 2.94 2.45; H9 1.65 3.56 2.39; Ni(s) -0.55 -0.58 -1.92; Ni(s) 1.16 1.23 -1.48; Si(s) -1.08 1.66 -0.67; Si(s) 1.71 -0.99 -0.68; Ni(s) 3.09 0.73 0.09; Ni(s) 0.57 3.13 0.09"}}, "doubts": ["Some of these results are doubtful; see the notes after them."], "notes_on_the_results": {"doubts": ["On a rigid slab the saddle has no imaginary mode, so its lowest one is left out of the rates."]}, "run_times": ["a search for a fragment's poses with the learned potential PET-MAD (81 atoms): 751 s on 16 vCPUs (AMD EPYC).", "a search for a step's saddles with the learned potential PET-MAD (81 atoms): 613 s on 16 vCPUs (AMD EPYC).", "rev-vdW-DF2 search for a saddle and its ends in our DFT code, with the learned potential PET-MAD choosing the steps, 2 runs (81 atoms): 578 to 651 s each on 16 vCPUs (AMD EPYC, Intel Xeon).", "rev-vdW-DF2 relaxation of a slab in our DFT code (72 atoms): 23 s on 16 vCPUs (AMD EPYC).", "rev-vdW-DF2 single point on a slab in our DFT code, with a search for lower electronic states, 3 runs (72 to 81 atoms): 21 to 313 s each on 16 vCPUs (AMD EPYC).", "r²SCAN+rVV10 single point on a slab in our DFT code, with a search for lower electronic states, 2 runs (72 to 81 atoms): 89 to 153 s each on 16 vCPUs (AMD EPYC).", "optB88-vdW single point on a slab in our DFT code, with a search for lower electronic states, 2 runs (72 to 81 atoms): 32 to 41 s each on 16 vCPUs (AMD EPYC).", "RPBE single point on a slab in our DFT code, with a search for lower electronic states, 2 runs (72 to 81 atoms): 26 s each on 16 vCPUs (AMD EPYC).", "searches for saddles and their ends with a learned potential, and not DFT (81 atoms): 32 s on one shared H100.", "rev-vdW-DF2 force constants of an adsorbate by finite differences in our DFT code, 2 runs (81 atoms): 335 to 384 s each on 16 vCPUs (AMD EPYC)."]}